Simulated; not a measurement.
{"formula": "CuTaO3", "space_group": "R-3", "property": "Seebeck coefficient against doping and temperature", "of": {"carriers": "electrons"}, "method": {"name": "Boltzmann equation at a constant relaxation time, on HSE06's bands with spin–orbit coupling, as our own script fitted them to its levels and r²SCAN's", "program": "The DFT code and BoltzTraP2 26.3.1", "known_error": "In our only tests with gaps over 1 eV in r²SCAN, on three oxides and TiCoSb, whose gaps reach 2.2 eV, it fell short of all 14 measured coefficients, typically by a third."}, "notes": ["BoltzTraP2 interpolated the bands from 259 k-points that symmetry leaves distinct, and misses further points near the edges by about 1 meV.", "Each mass is that of one parabolic band with as many electrons and the same conductivity or Seebeck coefficient.", "The values without an axis are for grains of all orientations side by side.", "While one sign of carrier conducts, the coefficient depends on how the relaxation time changes with energy, and not on its length. The second set of values has scattering in proportion to the density of states, which in doped crystals missed measurements by more, nearly always falling short, and sometimes had the wrong sign.", "Doping only moves the Fermi level in the static crystal's bands, which is crude at 10²¹ per cm³. Phonon drag and polarons are left out, and whether the crystal can be so doped or so heated isn't calculated.", "The remaining notes are on the crystal's structure and ground state.", "r²SCAN binds monovalent Cu in oxides too weakly against divalent Cu and the metal, by about 0.1 eV for each Cu atom in our test against measurement. So it makes Cu₂O unstable against CuO and Cu, though the real one is stable.", "r²SCAN puts Cu's and Ag's filled d levels too high, so such a compound's gap is typically 0.8 to 1.5 eV too narrow, and can close."], "caution": "Some of these results are doubtful; see the notes after them.", "values": {"net_doping_per_cm3": [1e+18, 1e+19, 1e+20, 1e+21], "seebeck_coefficient_microvolt_per_K": {"300 K": [-758, -559, -362, -169], "600 K": [-811, -613, -414, -215], "900 K": [-839, -640, -442, -243]}, "seebeck_coefficient_with_scattering_by_density_of_states_microvolt_per_K": {"300 K": [-714, -516, -320, -138], "600 K": [-787, -589, -391, -195], "900 K": [-826, -627, -429, -232]}, "seebeck_coefficient_by_axis_microvolt_per_K": {"a": {"300 K": [-757, -559, -361, -168], "600 K": [-810, -612, -414, -214], "900 K": [-837, -639, -440, -241]}, "c": {"300 K": [-761, -563, -365, -173], "600 K": [-817, -619, -421, -222], "900 K": [-850, -651, -453, -255]}}, "conductivity_over_relaxation_time_1e18_per_ohm_m_s": {"300 K": [0.013, 0.13, 1.2, 12], "600 K": [0.0098, 0.098, 0.98, 9.3], "900 K": [0.0077, 0.077, 0.77, 7.3]}, "conductivity_over_relaxation_time_by_axis_1e18_per_ohm_m_s": {"a": {"300 K": [0.016, 0.16, 1.6, 16], "600 K": [0.013, 0.13, 1.3, 12], "900 K": [0.0099, 0.099, 0.99, 9.4]}, "c": {"300 K": [0.005, 0.05, 0.49, 4.8], "600 K": [0.004, 0.04, 0.4, 3.8], "900 K": [0.0033, 0.033, 0.33, 3.2]}}, "fermi_level_above_the_conduction_band_bottom_eV": {"300 K": [-0.17, -0.11, -0.05, 0.02], "600 K": [-0.39, -0.27, -0.15, -0.02], "900 K": [-0.62, -0.45, -0.27, -0.08]}, "conductivity_mass_in_electron_masses": {"300 K": [2.2, 2.2, 2.3, 2.4], "600 K": [2.9, 2.9, 2.9, 3.0], "900 K": [3.6, 3.6, 3.7, 3.8]}, "seebeck_mass_in_electron_masses": {"300 K": [7.7, 7.7, 7.7, 7.3], "600 K": [5.9, 5.9, 5.8, 5.5], "900 K": [4.8, 4.8, 4.8, 4.6]}, "highest_power_factor_over_relaxation_time_1e10_W_per_m_K2_s": {"300 K": 34, "600 K": 43, "900 K": 43}, "doping_at_that_power_factor_per_cm3": {"300 K": 1e+21, "600 K": 1e+21, "900 K": 1e+21}, "seebeck_coefficient_at_that_power_factor_microvolt_per_K": {"300 K": -169, "600 K": -215, "900 K": -243}, "gap_of_these_bands_eV": 2.93}, "structure": {"cell": {"a": 5.281, "c": 14.358}, "sites": [["Cu", "6c", 0, 0, 0.12], ["Ta", "6c", 0, 0, 0.3475], ["O", "18f", 0.012, 0.3749, 0.9242]], "relaxed_in": "r²SCAN", "starting_structure": "a calculated one from the Open Quantum Materials Database"}, "ground_state": {"method": "r²SCAN", "program": "dft", "energy_above_hull_meV_per_atom": 146, "magnetic_order": "none"}, "notes_on_the_results": {"notes": ["The bands are r²SCAN's, corrected by a fit to HSE06's own levels at 40 k-points. Near the edges the fit misses a point that is left out of it by about 3 meV, on average.", "The bands have a gap of 2.93 eV, against a gap of 1.63 eV in r²SCAN with spin–orbit coupling.", "Within 0.3 eV of their bottom, the conduction bands have minima at a point near k = (0.07, 0.42, 0.37) (6 valleys), at the zone-boundary point k = (0, 0, 1.5) (one valley, 0.14 eV higher) and at the zone-boundary point k = (0.5, 0, 0.5) (3 valleys, 0.21 eV higher). Here k is in the reciprocal axes of the conventional cell. Valleys with a barrier of under 15 meV between them count as one.", "The highest power factor is sought among the dopings of 10¹⁷ to 10²¹ per cm³ that give the coefficient the carriers' own sign, and leave the Fermi level within 0.5 eV of the gap. At 300, 600 and 900 K it is still rising at one of those limits.", "The remaining notes are on the crystal's structure and ground state.", "Another structure of this formula, one from the Materials Project in space group C2/m, lies 104 meV per atom below the crystal."]}, "run_times": {"this_property": ["r²SCAN+SOC single point with band energies, 5 runs (10 atoms, 98 k-points): from 7 s (bands at 10 k-points) to 20 s (bands at 111 k-points) on 16 vCPUs (Intel Xeon), summing to 64 s.", "Gaussian-process model of a hybrid's correction to the bands, 3 runs: 2 s each on 4 vCPUs (Intel Xeon), summing to 6 s.", "HSE06+SOC single point with band energies, 2 runs (10 atoms, 50 k-points, light settings): 99 s (bands at 18 k-points) and 2.2 min (bands at 12 k-points) on 16 vCPUs (Intel Xeon).", "BoltzTraP2, band interpolation and Boltzmann transport (10 atoms, 14 bands, 259 irreducible k-points): 10 s on 4 vCPUs (Intel Xeon).", "BoltzTraP2, band interpolation and search for valleys (10 atoms, 14 bands, 259 irreducible k-points): 2 s on 4 vCPUs (Intel Xeon).", "Together these used 80 vCPU-minutes."]}}